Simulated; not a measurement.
{"formula": "AgAu5Sb6", "space_group": "C2/m", "property": "Mössbauer parameters", "of": {"nucleus": "197Au"}, "method": {"name": "r²SCAN", "program": "dft", "known_error": "Those of linear gold(I) were 11 to 38% too small, and those of square-planar gold(III) up to 1.9 mm/s off, most of all where the measured one is near zero."}, "notes": ["Spin–orbit coupling is left out, which can move the gradients at and beside Au and Sb. In our tests it moved some heavy elements' by next to nothing, and Bi's in Bi₂Se₃ by over half.", "The line was fitted to shifts from −1.47 to +2.45 mm/s, so one outside that range may be further off."], "caution": "Some of these results are doubtful; see the notes after them.", "structure": {"cell": {"a": 7.041, "b": 12.097, "c": 6.967, "beta": 109.52}, "sites": [["Ag", "2a", 0, 0, 0], ["Au", "2d", 0, 0.5, 0.5], ["Au", "4g", 0, 0.3336, 0], ["Au", "4h", 0, 0.1673, 0.5], ["Sb", "4i", 0.2528, 0, 0.7369], ["Sb", "8j", 0.2441, 0.3305, 0.7473]], "relaxed_in": "r²SCAN", "starting_structure": "a calculated one from the Alexandria database"}, "values": {"sites": {"Au1": {"isomer_shift_mm_per_s": null, "quadrupole_splitting_mm_per_s": -0.96, "Vzz_1e21_V_per_m2": -9.06, "asymmetry": 0.14, "Vzz_axis": "towards a neighbouring Sb"}, "Au2": {"isomer_shift_mm_per_s": null, "quadrupole_splitting_mm_per_s": -0.24, "Vzz_1e21_V_per_m2": -2.11, "asymmetry": 0.59, "Vzz_axis": "towards a neighbouring Sb"}, "Au3": {"isomer_shift_mm_per_s": null, "quadrupole_splitting_mm_per_s": 0.56, "Vzz_1e21_V_per_m2": 5.28, "asymmetry": 0.04, "Vzz_axis": "towards a neighbouring Sb"}}}, "ground_state": {"method": "r²SCAN", "program": "dft", "energy_above_hull_meV_per_atom": 80, "magnetic_order": "none"}, "notes_on_the_results": {"notes": ["The parameters are for atoms at rest. Velocities are for the γ ray of 77.3 keV. The splitting has the sign of eQVzz, for the ground level's tabulated quadrupole moment Q of +547 mb (Stone, IAEA, INDC(NDS)-0833, 2021). A site's number counts its element's sites in the structure's order.", "At Au1 the isomer shift comes out as +3.62 mm/s.", "At Au1, a coarser mesh of k-points changes the quadrupole splitting by 0.07 mm/s.", "At Au2 the isomer shift comes out as +3.53 mm/s.", "At Au3 the isomer shift comes out as +3.49 mm/s.", "By Löwdin's projections in the DFT code, Au1's d orbitals hold 9.59 electrons, and dxy + dx²−y² − (dxz + dyz)/2 − dz² is +0.03, with z along the axis of Vzz; Au2's d orbitals hold 9.62 electrons, and dxy + dx²−y² − (dxz + dyz)/2 − dz² is +0.01, with z along the axis of Vzz; Au3's d orbitals hold 9.60 electrons, and dxy + dx²−y² − (dxz + dyz)/2 − dz² is −0.03, with z along the axis of Vzz. These counts move charge from anions to cations, so they compare only between sites with like neighbours, and to about 0.03 electron. A positive imbalance makes Vzz more positive, but uneven p orbitals, which aren't counted, often outweigh it.", "The isomer shift is against a source in Pt, from the density at the nucleus by a straight line that is fitted to the measured shifts of 12 sites. It misses those by nearly a fifth of their range, so the shift isn't given as a value."]}, "run_times": {"this_property": ["r²SCAN single point with electric field gradients (12 atoms, 9×9×9 k-mesh): 49 s on 16 vCPUs (Intel Xeon).", "r²SCAN single point with electric field gradients on a coarser k-mesh as a check (12 atoms, 288 k-points): 33 s on 4 vCPUs (Intel Xeon).", "r²SCAN single point (12 atoms, 7×7×7 k-mesh): 28 s on 16 vCPUs (Intel Xeon).", "Together these used 23 vCPU-minutes."]}}